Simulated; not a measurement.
{"property": "binding energies and charge levels of a defect pair", "host": "α-quartz SiO₂", "formula": "SiO2", "space_group": "P3_221", "defect": "Al on a site of Si next to Hf on a site of Si", "symbol": "Al_Si–Hf_Si", "method": "The defects' values and the gaps are calculated by DFT, and not measured. The main ones are the hybrid HSE06's, with PBE0's and r²SCAN's beside them where those were obtained. The program is the DFT code, a plane-wave PAW code, at 420 eV, with one mean-value k-point in each supercell. In every functional the cell is held at r²SCAN's lattice, and the host's sites and the distances between them are r²SCAN's. At each charge r²SCAN relaxed many starts in the small cell (sites, bonds made or broken, spins and random moves), and the best of those in the main cell. HSE06 then relaxed the best few at the charges that might be stable, with further starts where a carrier might settle on one atom. PBE0, whose gap is wider, relaxed HSE06's lowest states again. Charged cells have Kumagai and Oba's correction (Phys. Rev. B 89, 195205), by our own code, with the static permittivity. Band edges are the perfect crystal's in the same functional, a hybrid's from a coarse mesh plus r²SCAN's change to a fine one, and they aren't shifted to the measured gap. As a check of the size, r²SCAN's lowest structures were relaxed again in the large cell. There is no spin–orbit coupling, dispersion term or vibrational energy. Each run's spin is collinear and fixed. Open shells with no net spin were tried only on dangling bonds in a covalent crystal, or where some moments had turned over by themselves. Holes on separate anions were mostly tried only with parallel spins, so their net spin is undecided.", "known_error": "Against 60 measured levels of pairs, most of them in Si and none a deep one in an oxide, this method's HSE06 missed by 0.09 eV on average and by at most 0.42, so close levels or spins may be in the wrong order, and 14 of the 60 came out metastable or at or beyond a band's edge. Against 18 measured binding energies HSE06 missed by 0.21 eV on average and by at most 0.74, nearly always binding too strongly. Other functionals' values weren't checked against measurements. Levels in wide-gap oxides and nitrides are probably less sure, since they move with the share of exact exchange. The large cell moved about 95% of r²SCAN's levels and bindings by 0.09 eV or less, though it tends to move a layered host's further. Searching 61 defects again, with three times the random moves, found a lower state in HSE06 for 5 of them, by 0.2 to 0.5 eV, and at 7 of 183 stable charges.", "definitions": "The two parts are nearest neighbours of their kinds of site, and an interstitial lies beside its partner or on an atom beside it. A binding energy is the separate parts' energy less the pair's, so it's positive where they attract. At a fixed charge the parts share it in the cheapest way that their counted states allow, which may leave a hole (h⁺) or an electron (e⁻) to the crystal. At a given Fermi level each has its own stable charge, and electrons come and go at that level. A neutral defect is the lowest of its neutral state and its charged ones with their carriers given to the crystal, at the band's edge or self-trapped. Each charge has the lowest sites, shape and spin that were found for it, so a level may join states on unlike sites. Levels are thermodynamic. Stable charges, structures and unlabelled values are HSE06's. A level at or just beyond an edge is of a localised state, and may lie inside the real gap, above all where HSE06's is too narrow. Another functional's values are for the same charges, from its own valence band, and may lie outside its own gap. They're left out where no such state was obtained in it, or its lowest isn't counted. A state isn't counted if a carrier has over 30% of its weight spread on the far half of the atoms, so shallow, hydrogen-like levels are missing, and such a donor or acceptor shows as charged across the gap. Nor is one in which the host breaks down at an extreme charge, by joining its anions with more holes than the parts bring or by further atoms leaving their sites, though most that have a milder charge's shape do count, as do most pairs with v_O at +2. Such states weren't searched in full. A state's energy is its cell's less the perfect cell's, with its electrons exchanged at the valence band's top and no reservoir for its atoms. Its nearest atoms are in Å from its middle. An atom's moment is the spin in its share of the cell, which can be a neighbour's dangling bond's. A small v is a vacancy.", "notes_with_values_in_HSE06_unless_they_name_another_method": ["Some of these results are doubtful; see the notes after them."], "band_gap_eV": {"HSE06": 7.78, "PBE0": 8.55, "r2SCAN": 6.6}, "binding_energies": {"at_fixed_charge": [{"reaction": "Al_Si(+1) + Hf_Si(0) → Al_Si–Hf_Si(+1)", "doubt": "Undecided, since in HSE06 it would move by +0.9 eV with the rearranged states that aren't counted.", "binding_eV": {"HSE06": 0.03, "PBE0": 0.06, "r2SCAN": -0.18}}, {"reaction": "Al_Si(0) + Hf_Si(0) → Al_Si–Hf_Si(0)", "binding_eV": {"HSE06": 0.13, "PBE0": 0.13, "r2SCAN": -0.06, "r2SCAN_in_the_large_cell": -0.06}}, {"reaction": "Al_Si(-1) + Hf_Si(0) → Al_Si–Hf_Si(-1)", "binding_eV": {"HSE06": -0.17, "PBE0": -0.17, "r2SCAN": -0.16, "r2SCAN_in_the_large_cell": -0.13}}], "by_fermi_level_in_HSE06": [{"fermi_level": "the valence band's top", "reaction": "Al_Si(+1) + Hf_Si(0) → Al_Si–Hf_Si(+1)", "doubt": "Undecided, since in HSE06 it would move by +1.7 eV with the rearranged states that aren't counted.", "binding_eV": {"HSE06": 0.03}}, {"fermi_level": "mid-gap", "reaction": "Al_Si(-1) + Hf_Si(0) → Al_Si–Hf_Si(-1)", "binding_eV": {"HSE06": -0.17}}, {"fermi_level": "the conduction band's bottom", "reaction": "Al_Si(-1) + Hf_Si(0) → Al_Si–Hf_Si(-1)", "binding_eV": {"HSE06": -0.17}}], "between_neutral_defects_in_HSE06": {"binding_eV": {"HSE06": 0.13}, "with_their_carriers_in_the_crystal": []}}, "stable_charges_in_HSE06": [1, 0, -1], "charge_transition_levels": [{"transition": "(+1/0)", "above_valence_band_eV": {"HSE06": 0.08, "PBE0": 0.49, "r2SCAN": -0.31}, "below_conduction_band_in_HSE06_eV": 7.7}, {"transition": "(0/-1)", "above_valence_band_eV": {"HSE06": 1.62, "PBE0": 2.01, "r2SCAN": 0.95, "r2SCAN_in_the_large_cell": 0.93}, "below_conduction_band_in_HSE06_eV": 6.16}], "parts_alone": {"Al_Si": {"stable_charges_in_HSE06": [1, 0, -1], "charge_transition_levels": [{"transition": "(+1/0)", "above_valence_band_eV": {"HSE06": 0.18, "PBE0": 0.56, "r2SCAN": -0.19, "r2SCAN_in_the_large_cell": -0.17}, "below_conduction_band_in_HSE06_eV": 7.6}, {"transition": "(0/-1)", "above_valence_band_eV": {"HSE06": 1.32, "PBE0": 1.71, "r2SCAN": 0.85, "r2SCAN_in_the_large_cell": 0.85}, "below_conduction_band_in_HSE06_eV": 6.46}]}, "Hf_Si": {"stable_charges_in_HSE06": [0], "charge_transition_levels": [], "levels_at_or_just_beyond_an_edge_in_HSE06": [{"transition": "(0/-1)", "above_valence_band_eV": {"HSE06": 7.77, "PBE0": 8.18, "r2SCAN": 6.81, "r2SCAN_in_the_large_cell": 6.85}, "below_conduction_band_in_HSE06_eV": 0.01, "below_conduction_band_in_PBE0_eV": 0.37}]}}, "states": [{"method": "HSE06", "charge": 2, "stable_for_fermi_levels_eV": null, "net_spin_μB": 3, "structure": "One Hf lies between the sites, with 6 O at 1.88 to 2.59 Å. One Al lies 0.35 Å from a 4-fold site of Si, with 4 O at 1.66 to 1.81 Å. A 4-fold site of Si is empty, 1.59 Å from the Hf and 3.20 Å from the Al. Those two atoms are 3.02 Å apart. Its largest moments, in μB, are 1.29 on O, 0.75 on O and 0.60 on O.", "energy_eV": {"HSE06": -14983.725}, "of_which_Kumagai_Oba_correction_eV": 1.658}, {"method": "HSE06", "charge": 1, "stable_for_fermi_levels_eV": [0.0, 0.08], "net_spin_μB": 2, "structure": "One Hf lies between the sites, with 6 O at 1.90 to 2.43 Å. One Al lies 0.41 Å from a 4-fold site of Si, with 4 O at 1.68 to 1.83 Å. A 4-fold site of Si is empty, 1.60 Å from the Hf and 3.27 Å from the Al. Those two atoms are 3.03 Å apart. Its largest moments, in μB, are 1.21 on O and 0.66 on O.", "energy_eV": {"HSE06": -14984.26}, "of_which_Kumagai_Oba_correction_eV": 0.549, "nearest_atoms": ["Hf -0.56 -1.05 0.05", "Al -0.16 1.85 0.84", "O 1.58 -0.02 -1.79", "O 1.33 1.86 1.62", "O -0.94 3.25 0.35", "O 1.20 -1.53 0.67", "O -0.14 0.79 -0.66", "O -1.31 0.66 1.60", "O -0.48 -2.07 -1.55"], "next_state_found": {"method": "HSE06", "higher_by_eV": {"HSE06": 0.04}, "net_spin_μB": 2, "structure": "One Hf lies 0.38 Å from a 4-fold site of Si, with 4 O at 1.89 to 2.05 Å. One Al lies on a 4-fold site of Si, with 4 O at 1.67 to 1.78 Å. Those two atoms are 3.50 Å apart. Its largest moments, in μB, are 0.82 on O, 0.70 on O, 0.13 on O and 0.12 on O."}}, {"method": "HSE06", "charge": 0, "stable_for_fermi_levels_eV": [0.08, 1.62], "net_spin_μB": 1, "structure": "One Al lies 0.48 Å from a 4-fold site of Si, with 4 O at 1.69 to 1.79 Å. One Hf lies 0.30 Å from a 4-fold site of Si, with 4 O at 1.90 to 2.01 Å. Those two atoms are 3.35 Å apart. Its largest moments, in μB, are 0.68 on O and 0.27 on O.", "energy_eV": {"HSE06": -14984.179}, "of_which_Kumagai_Oba_correction_eV": 0, "nearest_atoms": ["Al -0.38 1.34 0.93", "Hf 0.38 -1.34 -0.93", "O -0.91 2.72 0.11", "O 1.27 1.15 1.29", "O -1.33 0.50 2.11", "O -0.90 0.03 -0.19", "O -0.56 -2.77 -1.76", "O 1.58 -2.06 0.36", "O 1.50 -0.63 -2.30"], "next_state_found": {"method": "HSE06", "higher_by_eV": {"HSE06": 0.1}, "net_spin_μB": 1, "structure": "One Al lies 0.30 Å from a 4-fold site of Si, with 4 O at 1.68 to 1.77 Å. One Hf lies on a 4-fold site of Si, with 4 O at 1.90 to 2.00 Å. Those two atoms are 3.39 Å apart. Its largest moments, in μB, are 0.66 on O and 0.31 on O."}}, {"method": "HSE06", "charge": -1, "stable_for_fermi_levels_eV": [1.62, 7.78], "net_spin_μB": 0, "structure": "One Al lies on a 4-fold site of Si, with 4 O at 1.72 to 1.73 Å. One Hf lies on a 4-fold site of Si, with 4 O at 1.86 to 1.94 Å. Those two atoms are 3.25 Å apart.", "energy_eV": {"HSE06": -14982.559}, "of_which_Kumagai_Oba_correction_eV": 0.174, "nearest_atoms": ["Al -0.43 1.25 0.94", "Hf 0.43 -1.25 -0.94", "O -0.98 2.75 0.31", "O -1.32 0.68 2.30", "O -0.67 0.13 -0.35", "O 1.24 1.26 1.41", "O -0.68 -2.67 -1.66", "O 1.61 -0.63 -2.35", "O 1.58 -1.93 0.47"], "next_state_found": {"method": "HSE06", "higher_by_eV": {"HSE06": 0.07}, "net_spin_μB": 0, "structure": "One Al lies on a 4-fold site of Si, with 4 O at 1.72 to 1.74 Å. One Hf lies on a 4-fold site of Si, with 4 O at 1.86 to 1.94 Å. Those two atoms are 3.25 Å apart."}}, {"method": "HSE06", "charge": -2, "stable_for_fermi_levels_eV": null, "net_spin_μB": 1, "structure": "One Al lies on a 4-fold site of Si, with 4 O at 1.71 to 1.74 Å. One Hf lies on a 4-fold site of Si, with 4 O at 1.90 to 2.01 Å. Those two atoms are 3.26 Å apart. Its largest moments, in μB, are 0.37 on Hf and 0.11 on O.", "energy_eV": {"HSE06": -14973.892}, "of_which_Kumagai_Oba_correction_eV": 1.013}], "search": {"charges_tried": [-3, -2, -1, 0, 1, 2], "r2SCAN_relaxations_in_the_small_cell": 252, "r2SCAN_relaxations_in_the_main_cell": 45, "HSE06_relaxations": 28}, "host_crystal": {"lattice": "relaxed in r²SCAN", "primitive_cell_Å": ["4.9208 0.0000 0.0000", "-2.4604 4.2615 0.0000", "0.0000 0.0000 5.4165"], "atoms_Å": ["Si 2.3079 0.0000 3.6110", "Si -1.1539 1.9987 1.8055", "Si 1.3064 2.2628 0.0000", "O -1.0889 3.1153 2.9720", "O 0.3069 1.7608 1.1665", "O 0.7820 3.6469 4.7775", "O 3.2424 0.6146 2.4444", "O 1.3715 1.1462 4.2499", "O 2.7673 2.5007 0.6389"], "static_permittivity_in_r2SCAN_xx_yy_zz": [4.4, 4.4, 4.6], "supercells": {"small": {"atoms": 72, "nearest_image_Å": 10.1}, "main": {"atoms": 144, "nearest_image_Å": 13, "matrix": [[-2, 1, 0], [-2, -3, 0], [2, 1, 2]], "k_point": [0.23, -0.23, -0.25]}, "large": {"atoms": 288, "nearest_image_Å": 16.9}}}, "notes_on_the_results": {"notes_with_values_in_HSE06_unless_they_name_another_method": ["Al_Si–Hf_Si(+1) has a state in which atoms of the host have joined or left their sites to take the further holes, which isn't counted. It would lie under the less positive charges for a Fermi level below 0.95 eV. The state that is given lies 0.87 eV above it.", "Al_Si–Hf_Si(+2) has a state in which atoms of the host have joined or left their sites to take the further holes, which isn't counted. It would lie under the less positive charges for a Fermi level below 0.89 eV.", "Hf_Si(-2) has a state in which atoms of the host have left their sites to take the further electrons, which isn't counted. It would lie under the more positive charges for a Fermi level above 7.18 eV."]}, "run_times": ["search of many r²SCAN relaxations, four at a time, in the small cell, 8 runs (72 atoms): 669 to 1,576 s each on 16 vCPUs (AMD EPYC, Intel Xeon).", "r²SCAN relaxation, in the main cell, 46 runs: 29 to 216 s each on 8 vCPUs (AMD EPYC, Intel Xeon).", "HSE06 band edges, in the primitive cell (9 atoms): 14 s on 32 vCPUs (AMD EPYC).", "r²SCAN band edges, in the primitive cell, 2 runs (9 atoms): 5 to 16 s each on 32 vCPUs (AMD EPYC).", "HSE06 relaxation, in the main cell, 29 runs: 5 to 30 s each on one H100.", "r²SCAN relaxation, in the large cell: 27 s on 32 vCPUs (AMD EPYC).", "r²SCAN relaxation, in the large cell, 3 runs: 6 to 9 s each on one H100.", "PBE0 relaxation, in the main cell, 4 runs: 5 to 8 s each on one H100.", "PBE0 band edges, in the primitive cell (9 atoms): 12 s on 32 vCPUs (AMD EPYC)."]}